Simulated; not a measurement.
{"property": "adsorption energy", "adsorbate": "CF2", "adsorbate_name": "difluorocarbene", "adsorbate_formula": "CF2", "surface": "bare wurtzite ZnO(10-10)", "series": ["Adsorption of CF2 on the bare nonpolar faces of hexagonal semiconductors, changing the compound", "Adsorption of CF2 on bare oxides, changing the oxide", "Adsorption of CF2 on wurtzite ZnO(10-10), changing how the surface is ended"], "definition": "The energy of the slab with one adsorbate, less those of the relaxed clean slab and the free adsorbate, so that a negative one means binding. It has no zero-point, thermal or spin–orbit term.", "method": "Plane-wave PAW DFT, with a dipole correction and Gaussian smearing of 0.01 eV, extrapolated to none. r²SCAN+rVV10 relaxed the slabs at a cutoff of 570 eV with the Γ point. rev-vdW-DF2, RPBE-D3, HSE06-D3 and ωB97M-V are self-consistent single points on those structures, at 510 eV (570 for ωB97M-V). D3 is the dftd3 library's, with zero damping for RPBE and Becke–Johnson damping for HSE06. The free adsorbate is in a box, at Γ. The DFT code's cutoffs are the middle of a smooth edge, and its single points have its search for lower electronic states. The slab's runs have no spin, and that with the adsorbate was tested for a magnetic state.", "slab": "The slab was cut from the bulk crystal, with 4 bilayers, of which the lowest 2 are held. Its back is bare and relaxed. Its cell has 64 Zn and 64 O, and one adsorbate on one side, which is 0.75 per nm².", "search": "The learned potential PET-MAD with D3 proposed poses from 80 starts and 24 further moves. DFT took a few steps in 3 trials, and went on to relax 2. The search was for the whole molecule, and didn't look for its reactions, whose products may lie much lower. Starts were put in contact, so a barrier may lie between the gas and a structure here.", "known_errors": "Against 25 measured energies of small molecules on bare MgO, TiO₂ and ZnO, r²SCAN+rVV10 passed our check. It missed them by 0.12 eV on average (20% of their mean), always binding too strongly, and changes between like cases by 0.08 eV (23%). The other methods' errors in the energies were 9% in rev-vdW-DF2, 17% in RPBE-D3, 24% in HSE06-D3 and 19% in ωB97M-V. None of those adsorbates had F, so this case counts as unchecked. In 76 adsorptions of molecules on silicon and, less often, its oxide and nitride, mostly weak ones, the mean differences from our values corrected to CCSD(T) were 8% (0.05 eV) for r²SCAN+rVV10, 10% for rev-vdW-DF2, 12% for ωB97M-V, 15% for RPBE-D3 and 17% for HSE06-D3. In 70 random cases, two searches that were at least as thorough as this one differed by over 0.05 eV in five (by up to 1.2 eV, or about 50%), and in a sixth only one of them found a minimum with the molecule whole. So a lower structure is missed in a few per cent or more. In 25 cases, 1.3 to 2 times the area moved the energy by 0.02 eV on average (1%), and 0.19 at most. In 27 cases on nine crystalline faces, a slab half as thick again moved it by 0.01 eV on average (1%) and 0.08 at most, but on rutile TiO₂(110) the thickness moved it by up to 0.3 eV (12%).", "adsorption_energy_eV": {"r²SCAN+rVV10": -2.39, "rev-vdW-DF2": -2.23, "RPBE-D3": -2.1, "HSE06-D3": -2.36, "ωB97M-V": -2.2}, "agreement": "The 5 functionals agree on the sign. They span 0.29 eV, or 12% of r²SCAN+rVV10's value.", "in_r²SCAN+rVV10": {"geometry": {"about": "A bond here is a distance within 0.4 Å of the sum of two covalent radii, or 0.3 Å with H.", "binding": "Its C is bonded to 1 O and 1 Zn of the surface. Within the slab 1 Zn–O bond opened.", "bonds_to_the_surface": {"adsorbate C (which had bonds to 2 F) to surface O (which had bonds to 3 Zn)": {"ang": [1.39], "bond_index_ICOBI": [1.02]}, "adsorbate C (which had bonds to 2 F) to surface Zn (which had bonds to 3 O)": {"ang": [1.98], "bond_index_ICOBI": [0.52]}}, "height_of_its_lowest_C_over_the_outermost_O_ang": 1.16, "its_most_changed_bonds_free_and_adsorbed_ang": {"C–F": [[1.305, 1.373], [1.305, 1.373]]}, "angles_free_and_adsorbed_deg": {"at its bonded C": [[104.5], [104.6]]}, "largest_move_in_the_slab_but_for_H_ang": {"Zn": 0.56}, "shortest_distance_to_its_periodic_images_ang": 10.26}, "parts_of_the_energy_eV": {"straining_the_slab": 1.88, "straining_the_adsorbate": 0.19, "joining_the_two_in_those_shapes": -4.46}, "rVV10's_term_within_the_whole_eV": -0.17, "bader_charges_e": {"net_on_the_adsorbate's_atoms": 0.09, "at_its_closest_bonds_before_and_after": {"surface O (which had bonds to 3 Zn)": [-1.25, -1.23], "adsorbate C (which had bonds to 2 F)": [1.37, 1.45], "surface Zn (which had bonds to 3 O)": [1.25, 1.08]}}, "dipole_of_the_free_adsorbate_debye": 0.68, "shift_of_the_vacuum_level_on_adsorption_eV": 0.38, "vibrations": {"about": "Harmonic and unscaled. The slab is fixed but for atoms bonded to the adsorbate (unless 6.5 or more times as heavy as their partner), so some modes are partly the slab's. The zero-point change is with all of it fixed. The adsorbed list has only modes with over 12% of their kinetic energy on the adsorbate. Modes against the surface are rough, and those under 100 cm⁻¹ aren't listed.", "free_per_cm": [1214, 1086, 669], "adsorbed_per_cm": [1052, 993, 991, 732, 628, 533, 312, 293, 231, 221, 168, 167, 131], "change_of_zero_point_energy_on_adsorption_eV": 0.11}, "other_relaxed_structures": [{"binding": "Its C is bonded to 1 O and 1 Zn of the surface; 1 of its F is bonded to 1 Zn of the surface. Within the slab 1 Zn–O bond opened.", "closest_bonds": ["adsorbate C (which had bonds to 2 F) to surface O (which had bonds to 3 Zn), 1.33 Å", "adsorbate C (which had bonds to 2 F) to surface Zn (which had bonds to 4 O), 2.00 Å"], "energy_from_the_same_zero_eV": -1.91}], "structure": {"about": "In Å, from the slab's nearest atom, with z along the outward normal.", "cell_ang": [[12.903, 0.0, 0.0], [0.0, 10.392, 0.0], [0.0, 0.0, 26.0]], "adsorbate": ["C 0.00 -0.98 0.98", "F -1.09 -0.76 1.79", "F 1.09 -0.76 1.79"], "nearest_atoms_of_the_slab": ["O 0.00 0.00 0.00", "Zn 0.00 -2.64 -0.11", "Zn -1.68 0.18 -1.04", "Zn 1.67 0.18 -1.04", "O -3.23 -0.50 -0.23", "O 3.23 -0.50 -0.23", "O 1.57 -3.11 -1.14", "O -1.57 -3.11 -1.14", "Zn 3.20 -2.33 -0.52", "Zn -3.19 -2.33 -0.52"]}}, "orbital_levels_from_the_vacuum_eV": {"about": "A thin slab's edges differ from a thick crystal's, and may be those of either face. An empty level within 1.2 eV of the vacuum is left out.", "r²SCAN+rVV10": {"clean_slab_over_the_whole_zone": {"highest_filled": -5.9, "lowest_empty": -4.64}, "free_adsorbate": {"highest_filled": -7.59, "lowest_empty": -3.33}, "with_the_adsorbate_on_the_mesh": {"highest_filled": -6.29, "lowest_empty": -4.98, "shares_of_those_on_the_adsorbate": [0.0, 0.01]}}, "HSE06": {"clean_slab_over_the_whole_zone": {"highest_filled": -6.7, "lowest_empty": -4.16}, "free_adsorbate": {"highest_filled": -8.5, "lowest_empty": -2.8}, "with_the_adsorbate_on_the_mesh": {"highest_filled": -6.99, "lowest_empty": -4.56, "shares_of_those_on_the_adsorbate": [0.43, 0.01]}}}, "runs_below": "They are those on the slab with its adsorbate, and any that ran out of memory. The references' had like inputs, and are left out with their warnings. The first steps were stopped after six on purpose, which the DFT code can call a failure.", "run_times": ["search for poses with the learned potential PET-MAD-S 1.6.0 and D3 (131 atoms): 510 s on 16 vCPUs (Intel Xeon).", "r²SCAN+rVV10 first steps from several poses in the DFT code (131 atoms): 205 s on 8 vCPUs (AMD EPYC).", "r²SCAN+rVV10 relaxation (131 atoms): 50 s on 8 vCPUs (AMD EPYC).", "r²SCAN+rVV10 forces at displaced structures, for vibrations, in the DFT code (131 atoms): 1,051 s on 8 vCPUs (AMD EPYC).", "r²SCAN+rVV10 single point, 2 runs (131 atoms): 97 to 248 s each on 8 vCPUs (AMD EPYC).", "rev-vdW-DF2 and RPBE single points (131 atoms): 37 s on 8 vCPUs (AMD EPYC).", "HSE06 single point (131 atoms): 13 s on one H200.", "ωB97M-V single point (131 atoms): 18 s on one H200."]}